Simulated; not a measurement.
{"formula": "Y2Cu4GaAl3", "space_group": "P-4m2", "property": "Bader charges", "method": {"name": "r²SCAN, with Bader's analysis of the density", "program": "our DFT code", "known_error": "In our tests on over 100 crystals, our DFT code's and VASP's mean charges of an element differed by 0.01 e in the median, and by about 0.3 e at most, in perchlorates, where our DFT code's match a calculation with all the electrons."}, "notes": ["Sites are numbered by element in the order of the structure's list, and are given only where an element's atoms differ by 0.05 e or more.", "A Bader charge is not an oxidation state: in a salt it's usually smaller, and in an alloy it also counts how the atoms share the space.", "Our own script averages the atoms' charges, and gives any maximum of the density on a bond between two like atoms of a non-metal or metalloid to those atoms.", "Electrons between the atoms, as in an electride, count as an atom's unless the density has a maximum there."], "structure": {"cell": {"a": 4.112, "c": 10.056}, "sites": [["Y", "2g", 0, 0.5, 0.2486], ["Cu", "1a", 0, 0, 0], ["Cu", "1b", 0.5, 0.5, 0], ["Cu", "2g", 0, 0.5, 0.6346], ["Ga", "1c", 0.5, 0.5, 0.5], ["Al", "1d", 0, 0, 0.5], ["Al", "2g", 0, 0.5, 0.8727]], "relaxed_in": "r²SCAN", "starting_structure": "a calculated one from the Alexandria database"}, "values": {"mean_charges_e": {"Y": 1.7, "Cu": -1.61, "Ga": -0.33, "Al": 1.12}, "charges_of_unlike_sites_e": {"Cu1": -1.5, "Cu2": -1.51, "Cu3": -1.72, "Al1": 1.19, "Al2": 1.09}, "mean_basin_volumes_Å3": {"Y": 16.0, "Cu": 21.7, "Ga": 18.1, "Al": 11.1}}, "ground_state": {"method": "r²SCAN", "program": "our DFT code", "energy_above_hull_meV_per_atom": 60, "magnetic_order": "none"}, "run_times": {"this_property": ["Our DFT code, r²SCAN single point with Bader charges (10 atoms, 576 k-points): 58 s on 4 vCPUs (AMD EPYC)."]}}